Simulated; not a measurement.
{"formula": "Li2MoO3(TeO3)", "space_group": "P2_1/c", "property": "relaxed structure and ground state", "method": {"name": "PBE+U (U = 4.38 eV on Mo)", "program": "dft", "in_general": "The crystal is relaxed with density functional theory in a plane-wave PAW code, using PBE+U, with spin. That is PBE, a GGA functional, with Dudarev's U of 2.4 eV on V, 2.8 eV on Cr, 3.9 eV on Mn, 3.5 eV on Fe, 3.32 eV on Co, 6.2 eV on Ni, 4.38 eV on Mo and 6.2 eV on W. DFT starts from a learned potential's guess (PET-MAD or PET-OMat) where that lies near the starting structure, and from the starting structure too where the guess goes far. A few collinear magnetic orders are tried wherever a moment survives, and the relaxation keeps the starting symmetry unless such an order, or an order of the orbitals, lowers it. All this is at 0 K, for perfectly ordered crystals, without zero-point energy, spin–orbit coupling or long-range dispersion forces. Each U acts on the metal's d orbitals, made orthogonal to its neighbours' orbitals. The values are those that Wang et al. use (2021, Sci. Rep. 11, 15496), but we refitted V's, Cr's and Fe's to measured enthalpies, since theirs act on other orbitals and are too strong on these. With a U the d electrons can settle in several states. So where a magnetic ion's electrons have a choice of orbitals, or a magnet has little or no gap, the DFT code searches for the lowest state within the cell. Where its orbitals have less symmetry than the crystal, the atoms are free to follow.", "caveats": ["The reference energies of O₂, F₂, Cl₂ and each metal with a U, and most values of U, were fitted to measured formation enthalpies, which may have included this crystal's."]}, "values": {"volume_Å3_per_atom": 12.73, "density_g_per_cm3": 4.35, "formation_energy_eV_per_atom": -1.95, "band_gap_eV": 3.1, "least_direct_gap_eV": 3.18, "magnetic_order": "none"}, "structure": {"cell": {"a": 5.421, "b": 13.369, "c": 8.546, "beta": 124.71}, "sites": [["Li", "4e", 0.0347, 0.0636, 0.2377], ["Li", "4e", 0.2665, 0.1431, 0.0225], ["Mo", "4e", 0.4746, 0.0915, 0.7537], ["Te", "4e", 0.18, 0.7118, 0.9297], ["O", "4e", 0.1643, 0.0584, 0.7642], ["O", "4e", 0.1917, 0.6922, 0.7045], ["O", "4e", 0.2268, 0.2504, 0.6953], ["O", "4e", 0.3048, 0.0179, 0.164], ["O", "4e", 0.3145, 0.093, 0.5088], ["O", "4e", 0.3269, 0.6527, 0.4596]], "relaxed_in": "PBE+U (U = 4.38 eV on Mo)", "starting_structure": "a measured one from the Crystallography Open Database", "before_relaxation": {"space_group": "P2_1/c", "cell": {"a": 5.383, "b": 13.003, "c": 8.454, "beta": 124.62}, "sites": [["Li", "4e", 0.0323, 0.07, 0.2329], ["Li", "4e", 0.2581, 0.1476, 0.0164], ["Mo", "4e", 0.4702, 0.0897, 0.7528], ["Te", "4e", 0.1861, 0.7078, 0.9346], ["O", "4e", 0.1642, 0.0534, 0.7641], ["O", "4e", 0.1935, 0.6919, 0.7115], ["O", "4e", 0.2164, 0.2489, 0.6916], ["O", "4e", 0.3038, 0.0197, 0.1633], ["O", "4e", 0.3102, 0.0909, 0.5079], ["O", "4e", 0.3346, 0.6559, 0.4671]]}}, "measured": ["Measured at 293 K: a = 5.383 Å, b = 13.003 Å, c = 8.454 Å and β = 124.62° (Nguyen and Halasyamani, Inorganic Chemistry, 2012; COD 4330275). The relaxed volume is 4.5% larger. In the measured cell, the relaxed fractional coordinates put every atom within 0.09 Å of its measured place."], "notes_on_the_results": {"notes": ["Relaxed Li₂MoO₃(TeO₃): space group P2_1/c, 40 atoms in the primitive cell, 12.73 Å³ per atom, 4.35 g/cm³", "Neighbours: Li1 has 5 O (4 at 1.95 to 2.08 and 1 at 2.80 Å) [1 more O at 3.03 Å]. Li2 has 5 O at 2.00 to 2.25 Å. Mo has 6 O (3 at 1.75 to 1.79 and 3 at 2.12 to 2.41 Å) [MoO₆ octahedron, uneven bonds, angles 75 to 104°]. Te has 3 O (1 at 1.89, 1 at 1.94 and 1 at 1.98 Å) [TeO₃ trigonal pyramid]. O1 has 1 Mo at 1.79 Å and 2 Li at 1.95 and 2.25 Å. O2 has 1 Te at 1.98 Å, 1 Mo at 2.12 Å and 1 Li at 2.21 Å. O3 has 1 Te at 1.89 Å, 2 Li at 2.15 and 2.80 Å and 1 Mo at 2.41 Å. O4 has 1 Mo at 1.76 Å and 2 Li at 1.99 and 2.00 Å. O5 has 1 Mo at 1.75 Å and 1 Li at 1.95 Å. O6 has 1 Te at 1.94 Å, 2 Li at 2.08 and 2.12 Å and 1 Mo at 2.20 Å. The shortest Li–Li distance is 2.95 Å and Li–Mo 3.16 Å.", "Formation energy: −1.950 eV per atom, from bcc Li (space group Im-3m), Mo's fitted energy, trigonal Te (space group P3_121) and O₂'s fitted energy.", "Magnetism: no moments survive from a start with parallel spins.", "Occupations of the d shells' natural orbitals, out of 1 for each spin, with U = 4.38 eV on Mo: Mo, 0.42, 0.41, 0.40, 0.39, 0.36 in both spins.", "Band gap (PBE+U): 3.10 eV, indirect, from Γ to a point near k = (0.05, 0, −0.49). The least direct gap is 3.18 eV, at Γ. Here k is in the reciprocal axes of the conventional cell."]}, "run_times": {"this_calculation": ["The learned potential PET-MAD, first guess at the structure, which DFT may not use (40 atoms): 56 s on 4 vCPUs (AMD EPYC).", "PBE+U single point (40 atoms, 20 k-points, spin-polarised): 70 s on 4 vCPUs (Intel Xeon).", "PBE+U single point (40 atoms, 80 k-points): 23 s on 16 vCPUs (Intel Xeon).", "PBE+U relaxation (40 atoms, 20 k-points, 10 steps): 16 s on 16 vCPUs (AMD EPYC).", "PBE+U single point with band energies, 2 runs (40 atoms, 80 k-points): 24 s (bands at 92 k-points) and 29 s (bands at 29 k-points) on 16 vCPUs.", "Together these used 33 vCPU-minutes."]}}